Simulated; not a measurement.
{"formula": "Ba2Mg6PdGa", "space_group": "R-3m", "property": "plasma frequency and Fermi velocity", "method": {"name": "r²SCAN", "program": "The DFT code and BoltzTraP2 26.3.1", "known_error": "In our tests on 28 metals, its plasma frequencies missed the measured ones by 13% in the median and were mostly too high, most of all in the magnets Fe and FeSn, at 1.7 and 2.6 times the measured."}, "notes": ["BoltzTraP2 interpolated the bands from 580 irreducible k-points. The sums over the Fermi surface are at 300 K, without spin–orbit coupling. The plasma frequency is Drude's, unscreened. All electrons are taken to have one mean free path λ, which isn't calculated. Correlations that make electrons heavier are left out."], "values": {"plasma_frequency_eV": 2.57, "rms_fermi_velocity_1e5_m_per_s": 4.07, "resistivity_times_mean_free_path_1e-16_ohm_m2": 31.0, "lowest_plasma_frequency_eV": 2.3, "highest_plasma_frequency_eV": 2.7, "resistivity_times_mean_free_path_along_best_axis_1e-16_ohm_m2": 28.3, "resistivity_times_mean_free_path_along_worst_axis_1e-16_ohm_m2": 38.2}, "structure": {"cell": {"a": 7.15, "c": 19.133}, "sites": [["Ba", "6c", 0, 0, 0.2133], ["Mg", "18h", 0.1458, 0.8542, 0.6107], ["Pd", "3a", 0, 0, 0], ["Ga", "3b", 0, 0, 0.5]], "relaxed_in": "r²SCAN", "starting_structure": "a calculated one from the Alexandria database"}, "ground_state": {"method": "r²SCAN", "program": "dft", "energy_above_hull_meV_per_atom": 44, "magnetic_order": "none"}, "notes_on_the_results": {"notes": ["The plasma frequency is 2.70 eV in the ab plane and 2.30 along c, with a root mean square of 2.57. On their own k-mesh, these sums have 0.43 states per eV and atom at the Fermi level.", "The resistivity times λ is 28.3 × 10⁻¹⁶ Ω m² in the ab plane and 38.2 along c, with a harmonic mean of 31.0."]}, "run_times": {"this_property": ["r²SCAN single point with band energies (10 atoms, 196 k-points, bands at 40 k-points): 18 s on 4 vCPUs (AMD EPYC).", "r²SCAN single point with band energies, 6 runs (10 atoms, 196 k-points): from 8 s (bands at 85 k-points) to 92 s (bands at 580 k-points) on 16 vCPUs (AMD EPYC), summing to 2.8 min.", "BoltzTraP2, band interpolation and Boltzmann transport, 4 runs (10 atoms, 5 bands): from 2 s (40 irreducible k-points) to 4 s (580 irreducible k-points) on 4 vCPUs (AMD EPYC), summing to 11 s.", "Together these used 46 vCPU-minutes."]}}